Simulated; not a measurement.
{"formula": "Mg(OH)Cl", "space_group": "P6_3mc", "property": "one free layer's structure and bands, and the energy to peel it off the crystal", "method": {"name": "r²SCAN+rVV10", "program": "dft", "known_error": "In our tests its exfoliation energies lay within the wide scatter of measurements for three crystals and 35% under the one measurement for a fourth, the gaps of 11 monolayers were on average a fifth narrower than tunnelling spectra give on a substrate (which itself narrows them), and the ionisation energies of three dichalcogenides were within 0.15 eV of the usual values on a substrate, so that with the narrow gaps their affinities came out 0.4 to 0.6 eV too large, while wide-gap BN's ionisation energy was 1.5 eV too small."}, "notes": ["The layers touch through hydrogen atoms and may be held by hydrogen bonds, which hold none of the crystals in our tests.", "A layer's two faces differ, and the crystal's layers all point one way, so the free layer's energy includes that of the field across it, which the crystal lacks.", "The layer is polar, so its ionisation energies and affinities are for its lower face and then its upper one, by the heights in its structure.", "The layer's values leave out spin–orbit coupling.", "The shortest contact between the crystal's layers is H–Cl.", "The layer was relaxed with about 14 Å of vacuum between its images, keeping its symmetry, and wasn't tested for distortions or unstable vibrations. Its cell is converged to about 0.3% by its stress, with any steps made between relaxations in fixed cells.", "The space group and the ground state are the bulk crystal's, as are the sizes of the errors in the later notes, though their warnings about the method hold for the layer too.", "The remaining notes are on the crystal's structure and ground state.", "The gap in r²SCAN+rVV10 is typically 20 to 30% too narrow, by our tests."], "caution": "Some of these results are doubtful; see the notes after them.", "structure": {"free_layer": {"layer_group_in_its_standard_setting": "p3m1", "cell": {"a": 3.363, "b": 3.363, "gamma": 120.0}, "columns": ["element", "x", "y", "height_Å"], "atoms": [["Mg", 0.6667, 0.3333, -0.235], ["O", 0.0, 0.0, 0.74], ["H", 0.0, 0.0, 1.7], ["Cl", 0.3333, 0.6667, -1.7]], "relaxed_in": "r²SCAN+rVV10"}, "bulk_crystal": {"cell": {"a": 3.363, "c": 10.252}, "sites": [["Mg", "2b", "1/3", "2/3", 0], ["O", "2a", 0, 0, 0.0746], ["H", "2a", 0, 0, 0.1691], ["Cl", "2b", "1/3", "2/3", 0.3397]], "relaxed_in": "r²SCAN+rVV10", "starting_structure": "a calculated one from the Open Quantum Materials Database"}}, "values": {"exfoliation_energy_meV_per_Å2": 59.8, "exfoliation_energy_meV_per_atom": 146, "exfoliation_energy_without_relaxing_the_layer_meV_per_Å2": 87.6, "layer_band_gap_eV": 2.73, "layer_gap_is_direct": true, "layer_valence_top_at": "Γ", "layer_conduction_bottom_at": "Γ", "layer_ionisation_energy_eV": [8.26, 3.4], "layer_electron_affinity_eV": [5.53, 0.67], "layer_step_in_vacuum_level_eV": 4.86, "layer_magnetic_order": "none", "layer_thickness_between_outermost_nuclei_Å": 3.4, "layer_strain_when_freed_percent": 0.0, "layer_spacing_in_the_crystal_Å": 5.13, "shortest_contact_between_layers_Å": 2.61}, "ground_state": {"method": "r²SCAN+rVV10", "program": "dft", "energy_above_hull_meV_per_atom": 26, "magnetic_order": "none"}, "notes_on_the_results": {"notes": ["Where the edges lie is less sure than the gap, since other valleys may come close.", "The layer's gap in HSE06 isn't given, since that is set up only for a layer with a gap of its own whose two faces' vacuum levels differ by under 0.5 eV.", "The free layer's field may be why its gap is narrower than the crystal's. Its two edges would then lie towards opposite faces, and light might be only weakly absorbed between them. Neither was calculated.", "The remaining notes are on the crystal's structure and ground state.", "The crystal lies 26 meV per atom above another structure of this formula, one built by analogy with a form of CuOHCl, in space group P2_1/c."]}, "run_times": {"this_property": ["r²SCAN+rVV10 single point, 7 runs: from 3 s (4 atoms, 49 k-points, cell with vacuum) to 8 s (8 atoms, 147 k-points) on 4 vCPUs (AMD EPYC), summing to 40 s.", "r²SCAN+rVV10 relaxation in a fixed cell, 3 runs: from 6 s (4 atoms, 49 k-points, cell with vacuum, 4 steps) to 8 s (8 atoms, 147 k-points, 4 steps) on 4 vCPUs (AMD EPYC), summing to 21 s.", "r²SCAN+rVV10 single point with band energies, 2 runs (4 atoms, 49 k-points, cell with vacuum): 5 s (bands at 3 k-points) and 9 s (bands at 38 k-points) on 4 vCPUs (AMD EPYC).", "Together these used 5.0 vCPU-minutes."]}}